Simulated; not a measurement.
{"title": "Ge₂H₆(g) → GeH₃* + GeH₃*, at the two atoms of one dimer (bare Si and bare C) on otherwise H-covered Si(001)-2×1", "sort": "dissociative adsorption", "process": "epitaxy on Si from the vapour, or its doping, pretreatment or contamination", "equation": "Ge₂H₆(g) → GeH₃* + GeH₃*", "surface": "H-covered Si(001)-2×1: rows of dimers, eight to a cell. Each dangling bond bears H, except at the reacting site. The site is the two atoms of one dimer (Si and C), which are bare. What it costs to uncover a site isn't counted. In the equation, * marks a group on the surface.", "molecules": ["digermane"], "series": [{"series": "dissociative adsorption, as the site's atoms change (reaction: Ge₂H₆(g) → GeH₃* + GeH₃*; crystal: Si; face: (001)-2×1; cover of the other sites: H; site: the two atoms of one dimer)", "what_changes": "the site's atoms", "here": "at the two atoms of one dimer (bare Si and bare C)"}, {"series": "dissociative adsorption, as the reaction changes (crystal: Si; face: (001)-2×1; cover of the other sites: H; at the two atoms of one dimer (bare Si and bare C))", "what_changes": "the reaction", "here": "Ge₂H₆(g) → GeH₃* + GeH₃*"}], "method": {"slab": "The slab has 7 atomic layers, and was built at the bulk's r²SCAN+rVV10 lattice constants. Its lowest two layers are held, as is the underside's ending of H. The top's reconstruction and cover were chosen, and weren't tested against others. For this record DFT relaxed all but the 64 held atoms of the slab's 158 (Si₁₁₁CH₄₆), in a periodic cell of 15.37 by 15.37 Å at 90° (2.36 nm²) that is 27.5 Å high.", "dft": "Plane-wave PAW DFT in our DFT code, with a cutoff of 510 eV (around which the plane waves fade out), the single k-point (0.25, 0.25), Gaussian smearing of 0.02 eV and a dipole correction. Each gas is one molecule in a box, at the same cutoff. Structures were converged on r²SCAN+rVV10's own forces, to 0.03 eV/Å unless a doubt says otherwise, by our optimiser, in which a learned potential only chooses the next point. Each energy is then a single point with a search for lower electronic states, magnetic ones included. The values in HSE06-D3(BJ), rev-vdW-DF2, RPBE and ωB97M-V are such single points on r²SCAN+rVV10's structures, and not those methods' own minima or saddles. RPBE has no dispersion term, so can put a state that dispersion binds, as it does a large adsorbed molecule, far too high.", "search": "Paths were searched with the potential PET-MAD (PET-MAD-S 1.6, learned from r²SCAN without spin), with D3(BJ) added. From 2 choices of reacting atoms it relaxed 95 poses with the bonds half made, tried to climb from 10 of them to saddles, and drove the bonds from 10 other starts, and found 12 paths, repeats included. The choices were of these sorts: GeH₃ goes to the Si atom and GeH₃ to the C atom; GeH₃ goes to the C atom and GeH₃ to the Si atom. 3 of the lowest paths were then tried in DFT. The record gives one that runs downhill from the gas if there is one, and otherwise the lowest, preferring those without side reactions. Each saddle has a negative curvature in DFT, and was followed down on both sides. A lower path, or another reaction altogether, may exist. Any barrier between the gas and the path's start wasn't searched for in DFT.", "clusters": "A value “on a cluster” is the slab's in ωB97M-V, plus the named method's less ωB97M-V's on CH18Ge2Si8, which is cut from each structure around the reacting atoms, with H on its 12 cut bonds. A gas is its own cluster. Those runs are our DFT code's, all-electron and scalar-relativistic, with the functionals in x2c-TZVPPall with added diffuse functions, and with no counterpoise correction. CCSD(T) is on restricted Hartree–Fock orbitals, with a frozen core and frozen natural orbitals, in x2c-TZVPPall, and MP2 adds the step to x2c-QZVPPall with diffuse functions, without extrapolating. Whatever the cluster leaves out, such as most of a molecule's binding by dispersion, stays the hybrid's. As a test of the cut, the change from r²SCAN+rVV10 to ωB97M-V in the barrier differs by 0.04 eV between cluster and slab, or 8% of that value.", "zero_point_terms": "They are harmonic, from the vibrations of 14 atoms at and around the reacting bonds, with all the others held. Each is for r²SCAN+rVV10's own states, and needn't suit a method whose value is between others.", "warnings": "The optimiser's points go through the program's interface for dynamics, which can warn of a trajectory's energy whenever the search jumps to an unrelated structure. A real change of electronic state at a given structure shows against its single point, and is then listed as a doubt."}, "known_errors": ["This sort of step missed our check against measurements. Against 3 measured activation energies of hydrides' and HCl's sticking on Si(001) and Ge(001), with zero-point terms added and the lowest of our mechanisms for each, r²SCAN+rVV10 was off by 0.33 eV on average (98% of their mean size), and too low in each. On the same structures the error was 0.26 eV (77%) in HSE06-D3(BJ), 0.21 eV (62%) in rev-vdW-DF2, 0.19 eV (57%) in RPBE. An apparent activation energy of sticking is only a rough measure of the saddle's energy from the gas.", "In 94 random steps of this kind, a second search with two to four times the tries found a path more than 0.1 eV lower, or one with no barrier, in 6, where barriers averaged 1.0 eV. Six slower ones hadn't ended, and neither search can find a mechanism that wasn't among its routes.", "On our structures, mostly of non-metals, VASP's single points repeated 133 of r²SCAN+rVV10's barriers to 0.008 eV on average (1% of their mean size), and 159 reaction energies to 0.012 eV (1%). A finer k-mesh moved such values by under 0.01 eV on average (under 1%), and by 0.17 eV at most.", "Energies are electronic ones, extrapolated to no smearing, with no zero-point, thermal or entropy terms and no spin–orbit coupling. They hold for this slab and coverage, and the slab's size wasn't varied for this case."], "doubts": ["Some of these results are doubtful; see the notes after them."], "reacting_bonds": {"site_and_mechanism": "GeH₃ goes to the Si atom and GeH₃ to the C atom", "bonds_to_form": ["Ge159–Si11", "Ge160–C12"], "bonds_to_break": ["Ge159–Ge160"]}, "outcome": "One saddle was found on the path.", "values": [{"quantity": "barrier", "definition": "The energy of the saddle less that of the path's start.", "eV": {"r²SCAN+rVV10": 0.57, "CCSD(T) on a cluster": 0.66, "HSE06-D3(BJ)": 0.51, "rev-vdW-DF2": 0.5, "RPBE": 0.74, "ωB97M-V": 0.61}, "agreement": "The slab's 4 methods with dispersion span 0.11 eV, or 19% of r²SCAN+rVV10's value.", "zero_point_term_to_add_eV": {"r²SCAN+rVV10": -0.05}}, {"quantity": "saddle's energy from the gas", "definition": "The energy of the saddle less that of the reactants apart. It's negative where the saddle lies below the gas's level.", "eV": {"r²SCAN+rVV10": 0.18, "CCSD(T) on a cluster": 0.32, "HSE06-D3(BJ)": -0.09, "rev-vdW-DF2": 0.11, "RPBE": 0.94, "ωB97M-V": 0.18}, "agreement": "The slab's 4 methods with dispersion disagree on the sign, and span 0.27 eV, or 150% of r²SCAN+rVV10's value. RPBE, without dispersion, has the same sign as r²SCAN+rVV10.", "zero_point_term_to_add_eV": {"r²SCAN+rVV10": -0.05}}, {"quantity": "reverse barrier, with further reactions", "definition": "The energy of the saddle less that of the path's end. It isn't that of the equation as written, since other bonds have changed too (in the path's end, Si11–H164 formed).", "eV": {"r²SCAN+rVV10": 1.14, "CCSD(T) on a cluster": 1.37, "HSE06-D3(BJ)": 1.18, "rev-vdW-DF2": 1.08, "RPBE": 0.98, "ωB97M-V": 1.39}, "agreement": "The slab's 4 methods with dispersion span 0.31 eV, or 27% of r²SCAN+rVV10's value.", "zero_point_term_to_add_eV": {"r²SCAN+rVV10": -0.05}}, {"quantity": "largest rise", "definition": "Each method's own largest rise from one state to a later one, between the reactants and the products, among the states that it calculated. In r²SCAN+rVV10 it's from the path's start to the saddle.", "eV": {"r²SCAN+rVV10": 0.57, "CCSD(T) on a cluster": 0.66, "HSE06-D3(BJ)": 0.51, "rev-vdW-DF2": 0.5, "RPBE": 0.94, "ωB97M-V": 0.61}, "agreement": "The slab's 4 methods with dispersion span 0.11 eV, or 19% of r²SCAN+rVV10's value.", "zero_point_term_to_add_eV": {"r²SCAN+rVV10": -0.05}}, {"quantity": "adsorption energy", "definition": "The energy of the path's start less that of the reactants apart. It's negative where the gas binds, before it reacts. Only places near the reacting sites were searched.", "eV": {"r²SCAN+rVV10": -0.38, "CCSD(T) on a cluster": -0.34, "HSE06-D3(BJ)": -0.6, "rev-vdW-DF2": -0.39, "RPBE": 0.21, "ωB97M-V": -0.43}, "agreement": "The slab's 4 methods with dispersion agree on the sign, and span 0.22 eV, or 58% of r²SCAN+rVV10's value. RPBE, without dispersion, has the opposite sign to r²SCAN+rVV10.", "zero_point_term_to_add_eV": {"r²SCAN+rVV10": 0.0}}, {"quantity": "reaction energy, with further reactions", "definition": "The energy of the path's end less that of the reactants apart. It's negative where the step releases energy. The product is the minimum in which this path ends, and may not be the lowest. It isn't that of the equation as written, since other bonds have changed too (in the path's end, Si11–H164 formed).", "eV": {"r²SCAN+rVV10": -0.95, "CCSD(T) on a cluster": -1.05, "HSE06-D3(BJ)": -1.27, "rev-vdW-DF2": -0.97, "RPBE": -0.04, "ωB97M-V": -1.21}, "agreement": "The slab's 4 methods with dispersion agree on the sign, and span 0.32 eV, or 34% of r²SCAN+rVV10's value. RPBE, without dispersion, has the same sign as r²SCAN+rVV10.", "zero_point_term_to_add_eV": {"r²SCAN+rVV10": 0.0}}, {"quantity": "reaction energy to the lowest product found", "definition": "The same equation's energy, to the lowest product of a separate search over sites and conformers, which a learned potential proposed and DFT relaxed. No path to that product was calculated. This case's series take this value. Its route or site, before it relaxed: GeH₃ goes to the C atom and GeH₃ to the Si atom. In it Si11 is bonded to C12, Ge160, Si23 and Si27; C12 is bonded to Si24, Si28, Ge159 and Si11; Ge159 is bonded to H164, H166, H165 and C12; Ge160 is bonded to H163, H162, H161 and Si11.", "eV": {"r²SCAN+rVV10": -2.26, "HSE06-D3(BJ)": -2.59, "rev-vdW-DF2": -2.13, "RPBE": -1.29, "ωB97M-V": -2.5}, "agreement": "The slab's 4 methods with dispersion agree on the sign, and span 0.46 eV, or 20% of r²SCAN+rVV10's value. RPBE, without dispersion, has the same sign as r²SCAN+rVV10."}], "rate_constants": {"about": "log₁₀ of rates in s⁻¹ over one saddle at one site, by harmonic transition-state theory. Each takes its method's energies, and r²SCAN+rVV10's quantum vibrations of the atoms that the zero-point terms cover, with those under 50 cm⁻¹ raised to that. The spread is that of the methods with dispersion. It isn't the whole error, since tunnelling, other paths, anharmonic motion and the other atoms' entropy are left out. None is given where a barrier is too low for the theory, or from a molecule that the method binds by under 3kT. They haven't been checked against measurements, and aren't rates of growth or etching.", "tables": [{"of": "From the gas over the saddle. It's for a free site and an ideal gas at 1 Torr, and holds while adsorbed molecules mostly desorb again. None is given where they would mostly fill the site.", "rates": [{"celsius": 400, "log10_per_second": {"r²SCAN+rVV10": 0.1, "CCSD(T) on a cluster": -0.9, "HSE06-D3(BJ)": 2.2, "rev-vdW-DF2": 0.6, "RPBE": -5.6, "ωB97M-V": 0.1}, "spread_in_decades": 3.1}, {"celsius": 600, "log10_per_second": {"r²SCAN+rVV10": 0.5, "CCSD(T) on a cluster": -0.3, "HSE06-D3(BJ)": 2.1, "rev-vdW-DF2": 0.9, "RPBE": -3.9, "ωB97M-V": 0.5}, "spread_in_decades": 2.4}, {"celsius": 800, "log10_per_second": {"r²SCAN+rVV10": 0.8, "CCSD(T) on a cluster": 0.2, "HSE06-D3(BJ)": 2.1, "rev-vdW-DF2": 1.2, "RPBE": -2.8, "ωB97M-V": 0.8}, "spread_in_decades": 1.9}, {"celsius": 1000, "log10_per_second": {"r²SCAN+rVV10": 1.1, "CCSD(T) on a cluster": 0.5, "HSE06-D3(BJ)": 2.2, "rev-vdW-DF2": 1.3, "RPBE": -1.9, "ωB97M-V": 1.1}, "spread_in_decades": 1.7}]}, {"of": "From the path's start over the saddle. The molecule can desorb instead, so this doesn't rank gases by how readily they react.", "rates": [{"celsius": 400, "log10_per_second": {"r²SCAN+rVV10": 8.3, "CCSD(T) on a cluster": 7.6, "HSE06-D3(BJ)": 8.7, "rev-vdW-DF2": 8.7, "RPBE": null, "ωB97M-V": 8.0}, "spread_in_decades": 1.1}, {"celsius": 600, "log10_per_second": {"r²SCAN+rVV10": 9.2, "CCSD(T) on a cluster": 8.7, "HSE06-D3(BJ)": 9.5, "rev-vdW-DF2": 9.5, "RPBE": null, "ωB97M-V": 8.9}, "spread_in_decades": 0.8}, {"celsius": 800, "log10_per_second": {"r²SCAN+rVV10": 9.7, "CCSD(T) on a cluster": 9.3, "HSE06-D3(BJ)": 10.0, "rev-vdW-DF2": 10.0, "RPBE": null, "ωB97M-V": 9.6}, "spread_in_decades": 0.7}, {"celsius": 1000, "log10_per_second": {"r²SCAN+rVV10": 10.1, "CCSD(T) on a cluster": 9.8, "HSE06-D3(BJ)": 10.4, "rev-vdW-DF2": 10.4, "RPBE": null, "ωB97M-V": 10.0}, "spread_in_decades": 0.6}]}]}, "states": {"about": "All of these are r²SCAN+rVV10's, unless a key names another method. An atom's number is its place in the cell, and a bonded neighbour is any atom within about 1.3 times the sum of the covalent radii, which at a saddle can be a mere contact. Energies count from the surface before the step, with any arriving gas far away. An imaginary wavenumber is from DFT's curvature along a direction that the optimiser's model gave, so its size is a lower limit. Stiff vibrations are the harmonic ones above 1300 cm⁻¹, of the atoms around the reacting bonds alone. Bader's charges are left out where their basins were doubtful, and on a slab with covalent bonds between like atoms, where their signs can mislead. Löwdin's are on another scale, and are too positive by the electrons that their orbitals miss, as their mean shows. A slab's gap and edges are those of the whole thin slab at its k-points, surface states and underside included, so they aren't the material's own. Those points omit Γ, so they can overstate even the slab's gap, and serve only to compare states. Where a molecule has no bound empty level, its LUMO is a state of its box. The dipole is the whole cell's, and is positive where its positive end is on top.", "in_order": [{"state": "the surface before the step", "is": "a minimum", "bonded_neighbours_Å": {"Si11": "C12 1.79, Si23 2.34, Si27 2.34", "C12": "Si11 1.79, Si28 1.89, Si24 1.89"}, "loewdin_charges_e": {"Si11": 0.46, "C12": -0.83, "mean of all atoms": 0.04}, "gap_eV": {"r²SCAN+rVV10": 1.52, "HSE06-D3(BJ)": 1.97}, "band_edges_from_the_vacuum_eV": {"r²SCAN+rVV10": {"highest_filled": -5.18, "lowest_empty": -3.67}, "HSE06-D3(BJ)": {"highest_filled": -5.4, "lowest_empty": -3.43}}, "dipole_e_Å": 0.22}, {"state": "the arriving gas", "is": "a molecule of Ge₂H₆", "lengths_Å": {"Ge159–Ge160": 2.4}, "stiff_vibrations_per_cm": [2136, 2141, 2145, 2146, 2155, 2156], "bonded_neighbours_Å": {"Ge159": "H166 1.52, H165 1.52, H164 1.52, Ge160 2.40", "Ge160": "H162 1.52, H163 1.52, H161 1.52, Ge159 2.40"}, "loewdin_charges_e": {"Ge159": 0.28, "Ge160": 0.28, "mean of all atoms": 0.04}, "homo_lumo_gap_eV": {"r²SCAN+rVV10": 6.99, "HSE06-D3(BJ)": 7.16}}, {"state": "the path's start", "is": "a minimum", "energy_eV": -0.38, "lengths_Å": {"Ge159–Si11": 3.38, "Ge160–C12": 3.45, "Ge159–Ge160": 2.41}, "stiff_vibrations_per_cm": [1755, 2112, 2120, 2144, 2163, 2176], "bonded_neighbours_Å": {"Si11": "C12 1.80, Si23 2.35, Si27 2.35", "C12": "Si11 1.80, Si28 1.88, Si24 1.88", "Ge159": "H166 1.53, H165 1.53, H164 1.58, Ge160 2.41", "Ge160": "H161 1.52, H163 1.52, H162 1.53, Ge159 2.41"}, "loewdin_charges_e": {"Si11": 0.5, "C12": -0.89, "Ge159": 0.34, "Ge160": 0.29, "mean of all atoms": 0.04}, "gap_eV": {"r²SCAN+rVV10": 1.5, "HSE06-D3(BJ)": 1.95}, "dipole_e_Å": 0.48}, {"state": "the saddle", "is": "a saddle", "energy_eV": 0.18, "lengths_Å": {"Ge159–Si11": 3.02, "Ge160–C12": 2.33, "Ge159–Ge160": 2.59}, "angles_deg": {"Ge160–Ge159–Si11": 80, "Ge159–Ge160–C12": 82}, "imaginary_wavenumber_per_cm": 248, "stiff_vibrations_per_cm": [1640, 1827, 1920, 1996, 2032, 2098], "bonded_neighbours_Å": {"Si11": "H164 1.64, C12 1.89, Si27 2.37, Si23 2.37", "C12": "Si11 1.89, Si24 1.92, Si28 1.92, Ge160 2.33", "Ge159": "H165 1.55, H166 1.55, H164 1.71, Ge160 2.59", "Ge160": "H161 1.53, H162 1.57, H163 1.57, C12 2.33, Ge159 2.59"}, "loewdin_charges_e": {"Si11": 0.52, "C12": -0.88, "Ge159": 0.3, "Ge160": 0.38, "mean of all atoms": 0.04}, "gap_eV": {"r²SCAN+rVV10": 1.63, "HSE06-D3(BJ)": 2.09}, "dipole_e_Å": 0.26, "other_bonds_since_the_reactants": "Si11–H164 formed"}, {"state": "the path's end", "is": "a minimum", "energy_eV": -0.95, "lengths_Å": {"Ge159–Si11": 2.65, "Ge160–C12": 1.99, "Ge159–Ge160": 3.55}, "stiff_vibrations_per_cm": [1599, 1910, 1935, 2093, 2137, 2151], "bonded_neighbours_Å": {"Si11": "H164 1.59, C12 1.96, Si27 2.39, Si23 2.41, Ge159 2.65", "C12": "Si11 1.96, Si24 1.96, Si28 1.97, Ge160 1.99", "Ge159": "H166 1.57, H165 1.57, H164 1.82, Si11 2.65", "Ge160": "H161 1.52, H162 1.52, H163 1.53, C12 1.99"}, "loewdin_charges_e": {"Si11": 0.48, "C12": -0.83, "Ge159": 0.01, "Ge160": 0.49, "mean of all atoms": 0.04}, "gap_eV": {"r²SCAN+rVV10": 1.89, "HSE06-D3(BJ)": 2.34}, "dipole_e_Å": 0.12, "other_bonds_since_the_reactants": "Si11–H164 formed"}]}, "structures": {"about": "Positions in Å of the reacting groups and the atoms that hold them, with the vacuum along +z. The slab is periodic in its plane, so two bonded atoms may be printed a cell apart. The minima and saddles are r²SCAN+rVV10's.", "the path's start": "Si11 8.91 7.68 14.47; C12 10.71 7.69 14.33; Si23 7.85 5.72 13.74; Si24 11.34 6.01 13.76; Si27 7.85 9.65 13.74; Si28 11.34 9.36 13.76; Ge159 9.30 8.00 17.81; Ge160 11.69 7.76 17.63; H161 12.33 8.90 16.85; H162 12.20 7.81 19.08; H163 12.06 6.42 17.03; H164 8.62 7.60 16.44; H165 8.69 7.07 18.86; H166 8.85 9.43 18.07", "the saddle": "Si11 8.90 7.68 14.61; C12 10.79 7.68 14.53; Si23 7.85 5.75 13.73; Si24 11.34 6.02 13.74; Si27 7.85 9.62 13.74; Si28 11.33 9.35 13.75; Ge159 9.61 7.96 17.53; Ge160 11.97 7.60 16.53; H161 12.55 9.01 16.47; H162 12.36 7.06 17.95; H163 12.90 6.63 15.72; H164 8.56 7.64 16.22; H165 8.88 7.02 18.53; H166 9.04 9.36 17.88", "the path's end": "Si11 8.87 7.70 14.79; C12 10.82 7.66 14.61; Si23 7.86 5.79 13.73; Si24 11.33 5.99 13.71; Si27 7.84 9.60 13.78; Si28 11.32 9.37 13.76; Ge159 8.51 8.74 17.20; Ge160 11.75 7.55 16.36; H161 12.04 8.93 16.93; H162 10.95 6.71 17.34; H163 13.08 6.84 16.07; H164 8.40 7.21 16.24; H165 8.53 7.59 18.27; H166 6.95 8.81 17.01"}, "notes_on_the_results": {"doubts": ["At the path's end one of a fragment's own H atoms bridges to its site. The equation's product has no such bridge, and the way on to it wasn't calculated.", "By the path's end, Si11–H164 formed too. The equation doesn't show that, and the energies include it."]}, "run_times": ["relaxations with the learned potential PET-MAD and D3(BJ) (158 atoms): 36 s on 8 vCPUs (AMD EPYC).", "search for the step's paths with the learned potential PET-MAD and D3(BJ) (166 atoms): 4,681 s on 16 vCPUs (AMD EPYC).", "r²SCAN+rVV10 relaxation in our DFT code, with the learned potential PET-MAD choosing the steps, 8 runs (158 to 166 atoms): 91 to 212 s each on 16 vCPUs (AMD EPYC, Intel Xeon).", "r²SCAN+rVV10 single point in our DFT code, with a search for lower electronic states, 11 runs (158 to 166 atoms): 129 to 331 s each on 16 vCPUs (AMD EPYC, Intel Xeon).", "r²SCAN+rVV10 relaxation of a molecule in our DFT code, with the learned potential PET-MAD choosing the steps (8 atoms): 21 s on 8 vCPUs (AMD EPYC).", "r²SCAN+rVV10 single point of a molecule in our DFT code, with a search for lower electronic states (8 atoms): 20 s on 8 vCPUs (AMD EPYC).", "r²SCAN+rVV10 search for saddles and their ends in our DFT code, with the learned potential PET-MAD choosing the steps (166 atoms): 982 s on 16 vCPUs (AMD EPYC).", "rev-vdW-DF2 single point of a molecule in our DFT code, with a search for lower electronic states (8 atoms): 14 s on 8 vCPUs (AMD EPYC).", "RPBE single point of a molecule in our DFT code, with a search for lower electronic states (8 atoms): 6 s on 8 vCPUs (AMD EPYC).", "HSE06-D3(BJ) single point of a molecule in our DFT code, with a search for lower electronic states (8 atoms): 18 s on 8 vCPUs (AMD EPYC).", "ωB97M-V single point of a molecule in our DFT code, with a search for lower electronic states (8 atoms): 39 s on 8 vCPUs (AMD EPYC).", "rev-vdW-DF2 single point in our DFT code, with a search for lower electronic states, 2 runs (158 to 166 atoms): 68 to 118 s each on 16 vCPUs (AMD EPYC).", "RPBE single point in our DFT code, with a search for lower electronic states, 2 runs (158 to 166 atoms): 51 to 118 s each on 16 vCPUs (AMD EPYC).", "HSE06-D3(BJ) single point in our DFT code, with a search for lower electronic states, 2 runs (158 to 166 atoms): 22 to 23 s each on one H200.", "ωB97M-V single point in our DFT code, with a search for lower electronic states, 2 runs (158 to 166 atoms): 73 to 81 s each on one H200.", "rev-vdW-DF2 single points on 3 structures in our DFT code, with a search for lower electronic states (166 atoms): 365 s on 16 vCPUs (AMD EPYC).", "RPBE single points on 3 structures in our DFT code, with a search for lower electronic states (166 atoms): 233 s on 16 vCPUs (AMD EPYC).", "HSE06-D3(BJ) single points on 3 structures in our DFT code, with a search for lower electronic states (166 atoms): 79 s on one H200.", "ωB97M-V single points on 3 structures in our DFT code, with a search for lower electronic states (166 atoms): 233 s on one H200.", "r²SCAN+rVV10 force constants by finite differences in our DFT code, 4 runs (158 to 166 atoms): 374 to 1,526 s each on 16 vCPUs (AMD EPYC).", "r²SCAN+rVV10 force constants by finite differences in our DFT code (8 atoms): 106 s on 8 vCPUs (AMD EPYC).", "search for the lowest product with the learned potential PET-MAD and D3(BJ) (166 atoms): 514 s on 16 vCPUs (AMD EPYC).", "single points of a molecule or a capped cluster in HSE06-D3(BJ), ωB97M-V, r²SCAN+rVV10, in a triple-zeta basis, in our DFT code, 5 runs (8 to 29 atoms): 7 to 76 s each on 8 vCPUs (AMD EPYC).", "CCSD(T) of a molecule or a capped cluster in a triple-zeta basis, with MP2 in a quadruple-zeta one, in our DFT code, 4 runs (21 to 29 atoms): 107 to 311 s each on 32 vCPUs (AMD EPYC, Intel Xeon).", "CCSD(T) of a molecule or a capped cluster in a triple-zeta basis, with MP2 in a quadruple-zeta one, in our DFT code (8 atoms): 20 s on 8 vCPUs (AMD EPYC)."]}